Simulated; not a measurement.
{"formula": "BaCrF5", "space_group": "C2/c", "property": "magnetic ordering temperature, exchange couplings and magnons", "method": {"name": "r²SCAN+U (U = 1 eV on Cr) fit to collinear orders' energies, with a classical Monte Carlo", "program": "The DFT code and UppASD 6.0.2", "known_error": "On oxides and fluorides with a U it was mostly too low, and came within a quarter of the measured ordering temperature for 7 of 9 in our first test but only 1 of 11 in a second, where it gave 0.1 to 2 times the measured one, and it was far too high for a ferromagnetic iodide."}, "notes": ["These values belong to the calculated collinear order, which may well not be the real one, and another order would have others.", "The couplings are from the energies of collinear orders, with the relaxed crystal held. 15 runs were made, in cells of up to 28 atoms. The k-meshes have 20 to 45 points.", "The model leaves out anisotropy, which can hold a collinear order against a small gain.", "The Curie–Weiss temperature is much rougher than an ordering temperature, and can have the wrong sign where couplings compete.", "A coupling's neighbours are the number of such pairs that an atom of its first site has, on average.", "With the same couplings, quantum spins S would have mean-field and Curie–Weiss temperatures (S + 1)/S times as large as these classical ones.", "With a U the couplings and magnons may still be too strong. Classical spins order too low, which can hide that in the temperature.", "The remaining notes are on the crystal's structure and ground state.", "In our tests on five chlorides and bromides, the gap in r²SCAN with a U was up to 1.5 eV too narrow. We have tested no fluoride, whose gap may be several eV too narrow.", "r²SCAN+U can choose the wrong magnetic order, or give one to a crystal that really has none."], "caution": "Some of these results are doubtful; see the notes after them.", "structure": {"cell": {"a": 9.626, "b": 7.073, "c": 7.866, "beta": 113.99}, "sites": [["Ba", "4e", 0, 0.4516, 0.25], ["Cr", "4a", 0, 0, 0], ["F", "4e", 0, 0.0545, 0.25], ["F", "8f", 0.0226, 0.2662, 0.975], ["F", "8f", 0.2116, 0.0323, 0.6085]], "relaxed_in": "r²SCAN+U (U = 1 eV on Cr)", "starting_structure": "a calculated one from the Alexandria database"}, "values": {"neel_temperature_K": null, "mean_field_temperature_K": null, "curie_weiss_temperature_K": -11, "model_keeps_the_order": false, "magnon_bandwidth_meV": null, "mean_spins_with_what_they_induce_μB": {"Cr": 3.0}, "chief_couplings": [{"pair": "Cr–Cr", "distance_Å": 3.93, "neighbours": 2, "spins": "opposed", "J_meV": -1.49}, {"pair": "Cr–Cr", "distance_Å": 5.97, "neighbours": 2, "spins": "parallel", "J_meV": -0.01}, {"pair": "Cr–Cr", "distance_Å": 7.07, "neighbours": 2, "spins": "parallel", "J_meV": 0.01}, {"pair": "Cr–Cr", "distance_Å": 7.87, "neighbours": 2, "spins": "parallel", "J_meV": 0.04}]}, "ground_state": {"method": "r²SCAN+U", "program": "dft", "energy_above_hull_meV_per_atom": 95, "magnetic_order": "antiferromagnetic"}, "notes_on_the_results": {"notes": ["They are fitted to E = −Σ J e·e over pairs of unit vectors, so a positive J favours parallel spins. There are 6 couplings, out to 7.9 Å, which take in those of longer bonds. Of the couplings, 2 are too small to tell from none, and taken as none. The fit misses the energies by 0.00 meV per spin, where those energies span 3.0 meV per spin.", "All of one atom's couplings add up to: Cr +3.05 meV. In such a sum each counts as positive where it favours this order. In the model, parallel spins lie 3.0 meV per spin above this order, with the structure held.", "Cooled in UppASD, the model ends in another collinear order, 0.03 meV per spin below this order. That gain is 1.8% of the cooled state's energy. In that state the Cr–Cr pairs at 5.97 Å that are parallel in this order have a mean cosine of −1.00.", "In a classical Monte Carlo (UppASD) the cooled state orders at 2.2 K, against 12 K in mean field. Since that state isn't the collinear order that was calculated, neither of its temperatures is given as a value. Its couplings of over a twentieth of the strongest join the spins only into chains. The Monte Carlo's figure then rests on what little holds the order together, and on the shape of the sample that was simulated, so it isn't given as a value. Whether and where the real crystal orders would also depend on quantum fluctuations and on the anisotropy, which is left out.", "The remaining notes are on the crystal's structure and ground state.", "The crystal lies 95 meV per atom above another structure of this formula, one from the Materials Project in space group P2_12_12_1.", "In rougher runs, whose k-points may differ, another magnetic order lies only 3.0 meV per Cr above the one that is given, and has a gap in r²SCAN+U that is about 0.4 eV narrower."]}, "run_times": {"this_property": ["r²SCAN+U single point, 14 runs (spin-polarised): from 9 s (14 atoms, 45 k-points) to 17 s (28 atoms, 30 k-points) on 16 vCPUs (AMD EPYC), summing to 3.3 min.", "r²SCAN+U single point (14 atoms, 45 k-points, spin-polarised): 19 s on 4 vCPUs (AMD EPYC).", "UppASD, classical Heisenberg Monte Carlo temperature scan with the model's ground state (2 spins and 8 couplings per cell, supercells of some thousands of spins): 23 s on 16 vCPUs (Intel Xeon).", "Together these used 60 vCPU-minutes."]}}